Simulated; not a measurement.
{"formula": "CuFeAlSe4", "space_group": "P4_122", "property": "magnetic ground state among collinear orders", "method": {"name": "r²SCAN", "program": "dft", "known_error": "On metals of V to Ni other than oxides and halides in our tests, it told rightly whether a magnet has a net moment or is an antiferromagnet in 82 of 96, made strong magnets' net moments 14% too large on average, and gave moments to 13 of 22 that have no magnetic order. Its competing phases and elements may have used any of our builds. Put on one zero, their energies agreed within 0.13 meV per atom in nine of ten, but about one magnetic run in fifty ended in another state."}, "notes": ["The moments are spins alone, and a site's is that within a sphere whose radius is about 0.4 of its atom's shortest bond.", "A label such as Se1 counts that element's sites, in the structure's order.", "Plain r²SCAN's moments in the antiferromagnetic metals that we tested were about right where the measured ones are large, but 1 to 2 μB too high where those are about 2 μB or less. Plain r²SCAN also gives moments, small or large, to many metals that have no magnetic order.", "Without a U, r²SCAN can turn an insulating sulfide or selenide with moments into a metal, as r²SCAN did GaV₄S₈ in our tests, though most such metals had no gap in HSE06 either."], "caution": "Some of these results are doubtful; see the notes after them.", "structure": {"cell": {"a": 7.328, "c": 10.274}, "sites": [["Cu", "4c", 0.2465, 0.2465, 0.375], ["Fe", "4a", 0, 0.2478, 0], ["Al", "4b", 0.5, 0.2497, 0], ["Se", "8d", 0.0145, 0.2438, 0.7604], ["Se", "8d", 0.2438, 0.4818, -0.0026]], "relaxed_in": "r²SCAN", "starting_structure": "a calculated one from the Open Quantum Materials Database"}, "values": {"magnetic_order": "antiferromagnetic", "kind_of_order_is_decided_in_this_method": true, "net_moment_μB_per_formula_unit": 0.0, "site_moments_μB": {"Cu": [0.03, -0.03, 0.0], "Fe": [2.41, -2.41], "Se1": [0.06, -0.06, 0.0], "Se2": [0.02, -0.02]}, "list_of_orders": [{"order": "the ground state's order (spins opposed in half of the Fe–Fe pairs at 3.63 Å, all at 6.28 Å, all at 6.32 Å and half at 6.35 Å)", "energy_meV_per_magnetic_atom": -9.5}, {"order": "spins opposed in half of the Fe–Fe pairs at 3.63 Å, half at 6.28 Å, half at 6.32 Å and half at 6.35 Å", "energy_meV_per_magnetic_atom": -5.2}, {"order": "spins opposed in half of the Fe–Fe pairs at 3.63 Å, all at 6.28 Å, none at 6.32 Å and half at 6.35 Å", "energy_meV_per_magnetic_atom": -2.0}, {"order": "parallel spins", "energy_meV_per_magnetic_atom": 0}, {"order": "spins opposed in all of the Fe–Fe pairs at 3.63 Å, none at 6.28 Å, none at 6.32 Å and all at 6.35 Å", "energy_meV_per_magnetic_atom": 0.3}]}, "ground_state": {"method": "r²SCAN", "program": "dft", "energy_above_hull_meV_per_atom": 56}, "notes_on_the_results": {"notes": ["By their coarse meshes of k-points, the list's energies can be several meV off.", "Spins are opposed in half of the Fe–Fe pairs at 3.63 Å. The spins form alternating (110) layers, 2.6 Å apart.", "This is the lowest state found from 13 collinear starts. The list's distances and energies, per Fe, are from rougher runs with fewer k-points, on the structure relaxed from parallel spins. With the two compared states relaxed and with the full k-points, this state lies 10.7 meV per Fe below parallel spins. The list leaves out further states, from +3.5 up.", "In its magnetic order, a distortion strains the crystal by up to 0.3% and shifts atoms by up to 0.02 Å, which is averaged out in the structure that is given."]}}